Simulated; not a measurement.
{"subject": "Segregation of Ru in place of Co to the coincidence interface of B20 CoSi(001) with O-terminated α-quartz SiO2(0001)", "series": ["Guests in place of Co at the coincidence interface of B20 CoSi(001) with O-terminated α-quartz SiO2(0001), in which the guest changes", "Ru in place of Co at the interfaces of CoSi (B20), in which the other material or the faces that meet changes"], "method": "Plane-wave PAW r²SCAN, at a cutoff of 540 eV, with no spin–orbit coupling, zero-point energy or entropy. The periodic cell has 281 sites and one guest for every 1.54 nm² of the interface, 8.8 Å from its images. Its size is fixed, and its second interface, whose atoms are held, is 11.4 Å away across the CoSi. The learned potential PET-MAD proposed forms at the interface from 94 starts. r²SCAN relaxed 7 of those forms, mostly the likeliest to be lowest. The perfect crystal, in a cell of 128 sites, was searched likewise. Throughout, the perfect crystal included, the guest replaces one Co atom. It may prefer another sort of site, which isn't compared here. A guest beside a vacancy wasn't tried, and a large one may lie lower there. Nor was it tried on the sites of the SiO2 or inside that, where it may lie lower. Relaxations ran to 0.015 eV/Å, looser than the program's default, on 3 k-points with a Gaussian smearing of 0.25 eV. Each energy is a single point on 18 k-points, at a smearing of 0.15 eV, with a search for lower electronic states, extrapolated to no smearing. In those the program solves a few k-points and interpolates to the rest, which isn't its default, and the search's trials take a coarser mesh. The other cells' meshes are about as dense. The other methods are such single points on r²SCAN's lowest structures, scaled to their own volume of CoSi: PBEsol (510 eV, lengths × 1.0007) and RPBE (510 eV, lengths × 1.0174). Neighbours are an element's atoms up to 1.25 times as far as its nearest. A segregation energy is a form's energy less that of the guest's lowest form in the perfect crystal, so a negative one means that the interface binds it. Whether the guest would dissolve or precipitate isn't tested.", "known_errors": "In our tests on 6 cases at interfaces, twice the area moved the lowest segregation energy by 0.04 eV on average (8% of the mean size, and at most 0.11 eV), and the change in the work of separation by 0.07 eV on average (8% of the mean size, and at most 0.18 eV). Harder searches on other potentials found a form over 0.05 eV lower, in the bulk or at the interface, in none of 20 random cases, and on the faces in 4 of 20. None of those tests had a compound wire or SiO2. ", "lab_check": "Too few measurements could be compared to pass or fail our segregation energies at interfaces. Against the only one, a loosely measured enthalpy at Al's interface with Al₂O₃, r²SCAN bound the guest too weakly, by 57% of the measured size.", "clean_interface": {"method": "r²SCAN", "surface_cells_of_wire_and_partner": [8, 7], "angle_between_their_shortest_lattice_vectors_deg": 0.0, "wire_strain_percent": 0, "partner_principal_strains_percent": [2.9, 1.8], "wire_thickness_A": 11.4, "partner_thickness_A": 11.0, "wire_atoms_in_a_full_layer": 32, "wire_atoms_added_at_the_interface": 2, "wires_outer_layers": [{"atoms": 34, "spacing_from_the_partners_first_layer_A": 1.99}], "pairs_across_the_interface": {"Co-O": {"shortest_A": 1.89, "within_2.3_A": {"pairs_per_nm2": 2.6, "mean_A": 2.13}}, "Co-Si": {"shortest_A": 3.05}, "Si-O": {"shortest_A": 1.63, "within_2.12_A": {"pairs_per_nm2": 9.1, "mean_A": 1.69}}, "Si-Si": {"shortest_A": 2.9}}, "work_of_separation_J_m2": 4.88, "parted_face": "The faces keep the interface's own arrangement or number of atoms, so they aren't both perfect.", "work_of_adhesion_against_a_perfect_face_J_m2": 4.32, "work_of_parting_one_layer_within_the_wire_J_m2": 3.19, "bonds_that_the_partners_bare_face_formed_A": {"O-O": [1.45, 1.45, 1.46, 1.61]}, "partner": "Every layer of it has distorted, by 0.24 to 0.76 Å.", "doubts": ["Some of these results are doubtful; see the notes after them."], "found_by": "learned potentials' searches over translations and the number of the wire's formula units, with the lowest forms relaxed in r²SCAN. The orientation and termination were chosen, and the interface was kept sharp.", "antisites": "The clean interface already has Si on a site of the crystal's Co (0.2 Å from the plane) and Co on a site of the crystal's Si (1.7 Å from the plane). Sites here are named by their atoms in the clean cell. So a guest or vacancy in such an atom's place is really on the other sublattice, and its binding includes that antisite's removal, while the other element in its place restores the crystal's order.", "notes_on_the_results": {"doubts": ["It has an electronic state 2.21 eV a cell below the one in which it was relaxed."]}}, "doubts": ["Some of these results are doubtful; see the notes after them."], "in_the_perfect_crystal": [{"form": "in place of Co", "r²SCAN": {"site_without_the_guest": {"neighbours": "7 Si at a mean 2.35 Å and 6 Co at a mean 2.70 Å", "Voronoi_volume_A3": 10.5}, "guest_to_neighbours_A": {"Si": [2.34, 2.37, 2.37, 2.37, 2.47, 2.47, 2.47], "Co": [2.72, 2.72, 2.72, 2.75, 2.75, 2.75]}, "guest_Voronoi_volume_A3": 11.2, "largest_move_of_the_host_A": 0.07, "guest_Bader_charge_e": -1.23, "guest_Hirshfeld_moment_muB": 0.0}, "PBEsol": {"guest_Hirshfeld_moment_muB": 0.0}, "RPBE": {"guest_Hirshfeld_moment_muB": 0.0}}], "at_the_interface": [{"form": "in place of Co, 3.0 Å from the plane", "such_places_per_nm2": 0.65, "r²SCAN": {"site_without_the_guest": {"neighbours": "6 Si at a mean 2.42 Å and 7 Co at a mean 2.70 Å", "Voronoi_volume_A3": 11.4}, "guest_to_neighbours_A": {"Si": [2.43, 2.43, 2.48, 2.49, 2.49, 2.61, 2.62], "Co": [2.67, 2.72, 2.73, 2.78, 2.81, 2.87, 2.88]}, "guest_Voronoi_volume_A3": 12.2, "largest_move_of_the_host_A": 0.43, "guest_Bader_charge_e": -0.77, "guest_Hirshfeld_moment_muB": 0.02, "segregation_energy_eV": -0.72}, "PBEsol": {"guest_Hirshfeld_moment_muB": 0.04}, "RPBE": {"guest_Hirshfeld_moment_muB": 0.05}}, {"form": "in place of Co, 1.6 Å from the plane", "such_places_per_nm2": 0.65, "r²SCAN": {"site_without_the_guest": {"neighbours": "4 Si at a mean 2.34 Å and 8 Co at a mean 2.73 Å", "Voronoi_volume_A3": 12.8}, "guest_to_neighbours_A": {"Si": [2.3, 2.43, 2.49, 2.51, 2.76], "Co": [2.56, 2.64, 2.69, 2.72, 2.83, 2.84, 2.95, 2.98]}, "guest_Voronoi_volume_A3": 13.5, "largest_move_of_the_host_A": 0.43, "guest_Bader_charge_e": -0.65, "guest_Hirshfeld_moment_muB": 0.28, "segregation_energy_eV": -0.69}}, {"form": "in place of Co, 1.0 Å from the plane", "such_places_per_nm2": 0.65, "r²SCAN": {"site_without_the_guest": {"neighbours": "1 O at a mean 2.20 Å, 6 Si at a mean 2.39 Å and 3 Co at a mean 2.67 Å", "Voronoi_volume_A3": 12.4}, "guest_to_neighbours_A": {"O": [2.31], "Si": [2.32, 2.33, 2.35, 2.46, 2.55, 2.61], "Co": [2.69, 2.75, 2.84]}, "guest_Voronoi_volume_A3": 13.8, "largest_move_of_the_host_A": 0.33, "guest_Bader_charge_e": -0.93, "guest_Hirshfeld_moment_muB": 0.0, "segregation_energy_eV": -0.64}}, {"form": "in place of Co, 1.6 Å from the plane", "such_places_per_nm2": 0.65, "r²SCAN": {"site_without_the_guest": {"neighbours": "5 Si at a mean 2.43 Å and 5 Co at a mean 2.64 Å", "Voronoi_volume_A3": 12.6}, "guest_to_neighbours_A": {"Si": [2.32, 2.35, 2.39, 2.55, 2.69], "Co": [2.47, 2.6, 2.69, 2.71]}, "guest_Voronoi_volume_A3": 13.5, "largest_move_of_the_host_A": 0.33, "guest_Bader_charge_e": -0.81, "guest_Hirshfeld_moment_muB": 0.05, "segregation_energy_eV": -0.52}}, {"form": "in place of Co, 1.9 Å from the plane (the tightest site)", "such_places_per_nm2": 0.65, "r²SCAN": {"site_without_the_guest": {"neighbours": "7 Si at a mean 2.34 Å, 5 Co at a mean 2.67 Å and 2 O at a mean 3.33 Å", "Voronoi_volume_A3": 10.4}, "guest_to_neighbours_A": {"Si": [2.31, 2.36, 2.4, 2.41, 2.43, 2.45, 2.49], "Co": [2.67, 2.69, 2.73, 2.75, 2.81], "O": [3.11, 3.68]}, "guest_Voronoi_volume_A3": 11.4, "largest_move_of_the_host_A": 0.32, "guest_Bader_charge_e": -1.3, "guest_Hirshfeld_moment_muB": 0.01, "segregation_energy_eV": -0.36}}, {"form": "in place of Co, 3.1 Å from the plane", "such_places_per_nm2": 0.65, "r²SCAN": {"site_without_the_guest": {"neighbours": "6 Si at a mean 2.36 Å and 6 Co at a mean 2.68 Å", "Voronoi_volume_A3": 11.1}, "guest_to_neighbours_A": {"Si": [2.37, 2.41, 2.42, 2.44, 2.5, 2.55, 2.62], "Co": [2.67, 2.76, 2.77, 2.78, 2.83, 2.87, 3.08]}, "guest_Voronoi_volume_A3": 12.1, "largest_move_of_the_host_A": 0.55, "guest_Bader_charge_e": -0.85, "guest_Hirshfeld_moment_muB": 0.02, "segregation_energy_eV": -0.26}}, {"form": "in place of Co, 1.1 Å from the plane (the roomiest site)", "such_places_per_nm2": 0.65, "r²SCAN": {"site_without_the_guest": {"neighbours": "1 O at a mean 2.23 Å, 4 Si at a mean 2.35 Å and 4 Co at a mean 2.75 Å", "Voronoi_volume_A3": 13.8}, "guest_to_neighbours_A": {"O": [2.35], "Si": [2.36, 2.37, 2.41, 2.47, 2.75], "Co": [2.72, 2.78, 2.85, 3.28]}, "guest_Voronoi_volume_A3": 14.9, "largest_move_of_the_host_A": 0.56, "guest_Bader_charge_e": -0.6, "guest_Hirshfeld_moment_muB": 0.11, "segregation_energy_eV": -0.24}}], "lowest_form": {"segregation_energy_eV": {"r²SCAN": -0.72, "PBEsol": -0.65, "RPBE": -0.51}, "agreement": "The methods agree on the sign. In r²SCAN, PBEsol and RPBE the interface binds the guest. They span 0.21 eV, or 29% of the largest."}, "cohesion": {"method": "The cell is parted between its two materials by 13 Å of vacuum, with a dipole correction, and relaxed. The change in the work of separation is the guest's energy on the faces less that in its lowest form at the interface (Rice and Wang's measure), so a positive one strengthens it and a negative one embrittles it. This is ideal brittle parting, with no plasticity, and it matters only as far as the guest gathers there. r²SCAN relaxed 4 of the potential's forms on the faces. The two materials stay joined at the cell's second interface.", "lab_check": "This sort missed its lab check, of the sign of a guest's effect on adhesion. With the guest in the lowest form that counted on either face, r²SCAN (in some cases r²SCAN+rVV10) had the right sign in 12 of 13 cases where it lowers a measured adhesion, and in 6 of 11 where it raises one (3 of 11 before we found values on oxides' faces unsound, and stopped counting them). With the guest kept on the wire's face those were 9 of 13 and 9 of 11. Most of the measurements are loose, and a bare face can be far more reactive than a real one.", "doubts": ["The bare oxygen-rich face is far more reactive than a real one, and the lowest way of pairing its oxygens wasn't searched for.", "Some of these results are doubtful; see the notes after them."], "with_the_guest_on_the_face_of_the_wire": {"form": "in place of Co, 1.9 Å beneath the outermost plane of the face of CoSi, though open to the vacuum", "r²SCAN": {"site_without_the_guest": {"neighbours": "6 Si at a mean 2.39 Å and 5 Co at a mean 2.75 Å", "Voronoi_volume_A3": 14.1}, "guest_to_neighbours_A": {"Si": [2.34, 2.38, 2.42, 2.48, 2.49, 2.56], "Co": [2.83, 2.83, 2.83, 2.83, 2.95]}, "largest_move_of_the_host_A": 0.57, "guest_Bader_charge_e": -0.78, "guest_Hirshfeld_moment_muB": 0.08, "change_in_work_function_eV": -0.02, "segregation_energy_eV": -0.85}, "PBEsol": {"guest_Hirshfeld_moment_muB": 0.01}, "RPBE": {"guest_Hirshfeld_moment_muB": 0.02}, "change_in_work_of_separation_eV_per_guest": {"r²SCAN": -0.12, "PBEsol": -0.16, "RPBE": -0.18}, "at_this_coverage": {"r²SCAN": {"J_m2": -0.01, "percent_of_the_clean_work": -0.3}}, "agreement": "The methods agree on the sign. In r²SCAN, PBEsol and RPBE it lowers the work of this parting, which may not be the easiest. They span 0.06 eV, or 33% of the largest."}, "with_the_guest_on_the_face_of_the_other_material": "No value is given. That parting may be the easier one.", "notes_on_the_results": {"doubts": ["In r²SCAN, PBEsol and RPBE, on the faces, the cell without the guest is magnetic, and the guest can change its moments.", "The clean CoSi parts more easily within itself, so this isn't where the joint would break, and its own atoms may also gain by staying on the other face.", "So its faces are metastable, and the value of a guest that disturbs them is unsure by up to about 1.7 eV."]}}, "structure": {"about": "The lowest form at the interface, relaxed in r²SCAN, in Å, from the guest outwards. The interface is normal to z.", "cell": [[8.764, 0.0, 0.0], [-4.382, 17.529, 0.0], [0.449, 0.479, 22.386]], "atoms": "Ru 0.00 0.00 0.00; Si 2.21 0.15 -0.99; Si -0.88 -2.21 -0.49; Si -0.78 2.34 -0.24; Si -2.24 0.15 -1.08; Si -0.37 0.95 2.27; Si -1.97 -1.07 1.33; Si -0.04 0.95 -2.45; Co 1.60 1.63 1.38; Co 2.33 -0.79 1.17; Co -2.25 1.19 1.01; Co 1.35 -2.15 -1.12; Co 0.30 -2.37 1.48; Co -0.90 -1.18 -2.46; Co 1.33 2.25 -1.21; Si 1.36 -1.24 -3.24; O -0.64 0.31 3.78; Co -0.87 3.27 1.95; Co -3.10 -2.10 -1.16; Co -3.11 2.29 -1.20; Co -0.87 3.17 -2.46; Si 3.52 -2.10 -0.35; Co -2.15 1.02 -3.38; Co 2.24 1.02 -3.35; Co -2.22 -3.42 1.04; Si 3.52 2.28 -0.33; Si 2.20 -2.01 3.02; O 0.70 -1.89 3.75; Si 0.01 -3.45 -2.50; Co -0.04 -4.27 -0.30; Si 3.79 0.89 1.91; Co -4.36 0.14 -0.22; Co 2.52 -3.38 1.27; Co 3.50 -1.18 -2.44; Co 0.04 4.46 -0.32; Co 0.08 0.08 -4.59; Si -3.03 -1.23 -3.29; Si 1.84 2.93 3.15; Si -3.20 3.20 1.24; Si 1.35 3.14 -3.34; Si 0.05 -0.78 4.77; Si 2.17 -4.32 -0.90; Si -2.23 -4.29 -1.13; Co 3.27 3.42 1.55; Si -0.59 -4.48 2.12; Si 2.20 4.47 -1.09; Si -2.20 4.48 -1.16; Si -4.39 0.95 -2.48; Si -0.85 -2.06 -4.66; Co 4.65 -1.67 1.54; O 0.41 3.63 3.71; Co -2.16 -3.39 -3.37; Co 2.24 -3.40 -3.36; Co 3.48 3.20 -2.50; Si -0.84 2.33 -4.75; Si -3.00 3.14 -3.34; O -4.44 0.92 3.48; Si 0.15 5.48 1.64; O 3.13 -2.02 4.35; O 1.15 0.00 5.64; Co 1.16 -5.63 1.24; O 2.63 2.63 4.56; Si -0.01 5.31 -2.54; Co -2.18 5.39 0.99; Si 2.20 0.14 -5.49; Si -2.21 0.15 -5.53; Co 1.30 -2.08 -5.46; Co 2.28 5.47 0.95; O -0.92 -1.58 5.76; Si 4.37 -3.43 -2.48; O -0.84 -4.75 3.73; Co 1.31 2.31 -5.56; Co -0.88 -5.59 -2.48; Co 4.43 -4.34 -0.31; Si 3.55 -2.06 -4.68; Co -4.32 4.53 -0.34; Co -4.31 0.09 -4.63; Co 0.06 -4.33 -4.64; Si 3.56 2.32 -4.73; Si 4.60 -3.84 2.29; Co 0.05 4.45 -4.68; Si -0.77 -6.41 -0.30; Si 3.99 1.76 4.83; Si -0.24 4.29 5.06; Co -3.11 -2.10 -5.51; Si 1.34 -5.64 -3.33; Co -2.14 5.37 -3.42; O -0.97 3.12 5.89; Si -0.85 6.68 -0.35; Co 2.25 5.36 -3.45; Co -3.06 2.30 -5.61; Co 1.32 -6.55 -1.21; Co 1.30 6.63 -1.23; Co -0.87 -1.19 -6.72; Co 3.47 -5.70 1.71; O -3.53 2.70 5.30; Si -0.01 0.87 -6.87; Si -2.00 5.88 3.14; Co 3.45 -5.56 -2.44; O -3.46 -2.11 5.72; O 3.65 0.75 6.05; O -1.36 5.32 4.54; Si 2.28 0.29 6.76; Si -3.02 -5.63 -3.32; Si 4.19 -3.03 5.05; Si -4.39 5.48 1.90; Si 2.17 -4.24 -5.51; Si -2.15 -2.16 6.64; Si -2.23 -4.29 -5.53; Si -4.39 5.34 -2.55; O 4.85 -3.96 3.91; O 1.00 -4.72 5.60; Si 3.50 -6.50 -0.34; Co -3.06 6.64 -1.21; Si -0.06 -5.66 4.82; Si -2.44 2.78 6.50; Si 2.16 4.50 -5.62; Si -2.17 4.53 -5.61; Si 0.00 -3.34 -6.87; Co -0.82 3.17 -6.92; O -2.36 1.33 7.19; O -3.68 5.70 3.62; Co 4.42 -4.32 -4.60; Co 3.54 -1.18 -6.74; Si 2.14 -6.74 3.16; Co -4.30 4.45 -4.66; Co -0.92 7.44 1.94; Si 1.42 7.56 1.05; O 0.89 5.07 5.87; Si -0.02 -7.68 1.72; Co 2.22 1.05 -7.53; O 0.69 -6.83 3.99; Si 1.41 -1.13 -7.79; Co -0.89 7.56 -2.49; O 2.60 -1.08 7.54; Co -2.15 1.05 -7.69; Si -0.86 -6.45 -4.77; O 1.75 1.45 7.75; Co -2.14 -7.74 0.87; O 3.48 -3.96 6.15; Si 5.73 -5.68 1.15; Si -0.04 -7.82 -2.54; Co 2.24 -7.84 1.08; Si -3.07 7.56 1.16; Si -0.83 6.70 -4.75; O -1.89 -3.67 7.17; Si 1.36 7.50 -3.36; Si -4.37 0.94 -7.03; O -2.43 -1.23 7.91; Si 2.11 -4.54 6.76; Si -3.04 -1.12 -7.80; Co -2.15 -3.25 -7.51; Si -5.20 6.73 -0.36; Co 2.20 -3.26 -7.58; Co 0.05 -8.69 -0.35; Co 5.64 -6.52 -1.20; Co 1.28 -6.52 -5.64; O -1.01 -6.41 5.85; Si 3.54 -6.46 -4.72; O 1.56 -3.50 7.87; Co 2.22 -7.75 -3.41; Si -3.02 7.50 -3.36; Si -0.03 5.33 -6.95; Co -2.17 -7.78 -3.41; Co 1.29 6.65 -5.59; Si -2.50 0.29 8.42; Si 1.09 2.84 -8.25; O 2.67 3.92 7.42; Si 2.26 5.30 6.69; Co -0.78 -5.51 -6.94; O 3.04 -7.05 4.51; Si 4.39 -3.48 -6.98; O -2.79 3.93 7.57; Si 2.19 -8.67 -1.14; Si -2.22 -8.67 -1.19; Si -3.00 3.32 -7.85; Si 1.98 -2.12 8.61; Co -5.22 3.19 -6.79; Si 4.51 -7.74 1.86; Si 2.12 2.84 8.50; Co -3.07 6.66 -5.58; Si 4.36 -7.84 -2.52; Si -4.58 6.74 4.66; O 0.67 -1.45 9.25; O 0.15 8.81 3.28; Co 3.40 -5.59 -6.77; O -1.20 0.50 9.36; Co -5.22 7.73 1.84; Co -5.27 7.56 -2.52; O 1.22 -1.02 -9.44; Si 1.31 -5.35 -7.90; O -5.30 5.76 5.73; O 1.28 1.65 -9.48; Si -5.22 6.69 -4.77; Co 2.21 5.47 -7.75; Co 4.39 -8.72 -0.24; Co -2.16 5.54 -7.75; O -2.00 0.93 -9.54; O 2.46 -5.96 7.43; Si -2.39 -4.70 8.33; O 0.80 3.45 9.21; Co 0.07 -8.69 -4.67; Si -4.37 5.33 -7.06; O -3.42 7.59 5.39; O -2.03 6.45 7.32; O -0.85 8.15 5.69; Si -2.21 -7.17 6.58; O -3.91 0.48 9.18; O -5.54 7.54 3.72; O -3.37 -1.46 -9.40; O 1.77 4.11 -9.15; Si -0.17 -0.42 10.18; Si -2.45 5.30 8.37; Co 5.68 -6.47 -5.52; O 1.41 -4.09 -9.28; Si -2.22 -5.16 -8.62; O 1.97 6.47 7.76; Co -0.80 7.65 -6.86; Si 4.15 -8.19 4.79; Si -2.24 7.80 6.47; O -1.97 -3.72 -9.51; O 3.30 2.60 9.57; Si 1.47 0.28 -10.36; Si 0.00 -7.82 -6.99; O 3.12 -2.44 9.72; Si 2.19 -8.63 -5.60; Si -2.23 -8.65 -5.56; O -3.36 3.21 -9.45; O -1.20 -4.86 9.41; O -1.20 5.14 9.37; O 5.41 -7.54 5.51; Co 4.43 -8.70 -4.66; O 0.85 0.65 10.83; Si -2.54 2.16 -10.40; Co -2.14 -7.59 -7.58; Si -2.65 -2.50 -10.39; Si -0.10 4.32 10.23; O 5.01 -4.18 9.02; Si 1.98 -7.20 8.34; Si -3.10 7.60 -7.72; Si 4.38 -7.74 -6.95; Si 1.37 7.76 -8.11; Si -4.48 1.54 10.28; O 0.60 -6.79 9.06; Co 2.25 -7.80 -7.93; O -1.69 -8.54 7.27; O 2.97 0.29 -10.97; O 1.69 -6.43 -9.25; O -2.07 5.74 -9.64; O -1.44 -1.83 -11.19; O -3.80 5.71 9.16; O 1.73 -8.51 7.45; O 1.31 6.55 -9.36; Co -5.28 7.57 -6.86; O -3.18 2.29 10.83; O 6.00 -6.15 7.71; O -1.28 2.89 -11.11; Si 4.28 -3.43 10.25; Si -0.13 -5.84 10.14; Si 1.58 5.26 -10.33; Si 2.22 7.92 8.40; Si 1.72 -5.22 -10.40; O -3.35 -2.61 11.03; O -3.11 -5.98 -9.73; O 0.97 -4.94 10.92; O 0.88 5.37 11.01; O 0.83 8.43 9.03; O 3.13 -7.48 9.43; O 3.12 -5.01 -11.17; O -2.82 8.25 -9.27; Si -2.39 7.09 -10.40; Si -4.41 6.73 10.25; Si -2.78 -7.41 -10.45; O -0.92 -6.79 11.18; O -5.39 7.81 9.52; O -5.77 5.43 -11.08; O -3.21 7.51 10.97; Si 4.31 -8.32 10.13; O -0.67 8.15 11.16; O 6.14 -8.54 -9.29; O 5.24 -7.26 10.92"}, "notes_on_the_results": {"doubts": ["r²SCAN gives CoSi moments here that are probably that functional's error, and which have moved its values at such interfaces by up to about 30%. So the other methods are the better guide.", "In r²SCAN, PBEsol and RPBE, at the interface, the cell without the guest is magnetic, which may be an artefact."]}, "run_times": ["relaxations with the learned potential PET-MAD, which propose the guest's sites, 3 runs (128 to 281 atoms): 100 to 1,481 s each on 16 vCPUs (AMD EPYC, Intel Xeon).", "r²SCAN relaxation, 2 runs (128 atoms): 108 to 146 s each on 8 vCPUs (AMD EPYC).", "r²SCAN single point, with a search for lower electronic states, in the DFT code, 4 runs (128 to 281 atoms): 33 to 675 s each on one H200.", "r²SCAN single point, with a search for lower electronic states, in the DFT code (128 atoms): 2,439 s on 16 vCPUs (Intel Xeon).", "PBEsol stresses of the perfect crystal, for its lattice, in the DFT code (8 atoms): 11 s on 16 vCPUs (AMD EPYC).", "PBEsol single point, with a search for lower electronic states, in the DFT code (128 atoms): 376 s on 16 vCPUs (Intel Xeon).", "PBEsol single point, with a search for lower electronic states, in the DFT code, 2 runs (128 to 281 atoms): 22 to 103 s each on one H200.", "RPBE stresses of the perfect crystal, for its lattice, in the DFT code (8 atoms): 11 s on 16 vCPUs (AMD EPYC).", "RPBE single point, with a search for lower electronic states, in the DFT code (128 atoms): 285 s on 16 vCPUs (Intel Xeon).", "RPBE single point, with a search for lower electronic states, in the DFT code, 4 runs (128 to 281 atoms): 27 to 116 s each on one H100.", "r²SCAN relaxation, 3 runs (281 atoms): 24 to 123 s each on one H200.", "r²SCAN relaxation, 9 runs (281 atoms): 345 to 951 s each on 16 vCPUs (AMD EPYC, AMD EPYC 9755, Intel Xeon, Intel Xeon 6975P-C).", "r²SCAN relaxation, in which at least one calculation stopped for want of memory: 3,009 s on 16 vCPUs (AMD EPYC).", "r²SCAN single point, with a search for lower electronic states, in the DFT code, 16 runs (281 atoms): 77 to 296 s each on one H100.", "r²SCAN relaxation, 14 runs (281 atoms): 49 to 127 s each on one H100.", "PBEsol single point, with a search for lower electronic states, in the DFT code, 4 runs (281 atoms): 73 to 119 s each on one H100.", "RPBE single point, with a search for lower electronic states, in the DFT code, 2 runs (281 atoms): 36 to 115 s each on one H200."]}